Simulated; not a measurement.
{"formula": "Mg2(SeO3)F2", "space_group": "Pnma", "property": "point defect", "of": {"defect": "F on O's site", "site": ["O", "4c", 0.163, 0.25, 0.1027]}, "method": {"name": "r²SCAN supercell at one k-point, searched from several starting structures in PBEsol, relaxed in VASP, given its energies by single points in our DFT code, corrected for its size, and set against HSE06's band edges", "program": "VASP 6.6.1 for the supercells' structures, with our DFT code for their energies, our DFT code for the band edges and the permittivity, and pydefect 0.10.1 for the correction", "known_error": "This sort of defect wasn't checked systematically, but donors' levels deeper than 0.1 eV were 0.4 eV from measured ones on average, and anion vacancies' 0.6 eV; formation energies were 0.5 eV off for Schottky and Frenkel pairs, nearly all in halides, and a like calculation of neutral oxygen vacancies was 0.8 eV off. All those tests but the oxygen vacancies' had VASP's energies for the supercells, and not our DFT code's. The cells weren't relaxed again in our DFT code, which would usually change the energies only slightly. A capture's relaxation and emission peak are more sensitive to that."}, "notes": ["Charges from +1 to −1 were calculated, in a supercell of 128 atoms whose images lie 12.4 Å apart. There, at one mean-value k-point, away from Γ, VASP relaxed twelve defect structures with PBEsol, and then, with r²SCAN, the best at each charge that the defect held. A relaxation stops, often at its first step in the second functional, once it is predicted to gain under 4 meV more in the first or 8 meV in the second, and that gain is counted. One that runs out of steps may have up to 50 meV left. The size correction (after Kumagai and Oba) uses a static permittivity of 5.6 to 7.3 by axis. Of two sites it is on the one that is lowest at a charge of +1, by 0.25 eV in PBEsol. Its other charges were started only there, and on another site its levels may differ.", "The remaining notes are on the crystal's structure and ground state.", "The gap in r²SCAN is typically 20 to 30% too narrow, by our tests."], "caution": "Some of these results are doubtful; see the notes after them.", "values": {"host_band_gap_eV": 6.81, "stable_charges": [1, 0, -1], "transition_levels": [{"charges": "+1/0", "above_valence_band_eV": 2.58, "below_conduction_band_eV": 4.23}, {"charges": "0/-1", "above_valence_band_eV": 4.3, "below_conduction_band_eV": 2.5}], "formation_energy_with_fermi_level_at_valence_band_top_eV": {"+1": -1.35, "0": 1.22, "-1": 5.53}, "formation_energy_with_fermi_level_in_mid_gap_eV": 1.22, "growth_for_these_energies": {"favours_the_defect": "most", "chemical_potentials_from_elements_at_0_K_eV": {"F": -2.82, "O": -1.1}, "in_equilibrium_with": ["O₂ gas at 1000 K and 1 bar", "elemental Se", "solid MgF₂ from the Materials Project"]}, "opposite_growth": {"chemical_potentials_from_elements_at_0_K_eV": {"F": -3.43, "O": -1.1}, "in_equilibrium_with": ["O₂ gas at 1000 K and 1 bar", "solid MgSeO₃ (structure by analogy)", "solid MgO from the Materials Project"], "adds_to_formation_energy_eV": 0.61}, "unpaired_electrons": {"+1": 0, "0": 1, "-1": 0}, "capture_of_a_carrier": {"charge_before": 1, "captures": "electron", "zero_phonon_line_eV": 4.23, "relaxation_energy_eV": 2.53, "mean_phonon_energy_meV": 45, "huang_rhys_factor": 56.4, "classical_barrier_to_nonradiative_capture_eV": 0.29, "emission_peak_if_radiative_eV": 1.7, "emission_width_at_300_K_eV": 0.95}}, "structure": {"cell": {"a": 7.156, "b": 10.107, "c": 5.193}, "sites": [["Mg", "8d", 0.0938, 0.0629, 0.2469], ["Se", "4c", 0.3193, 0.25, 0.8477], ["O", "4c", 0.163, 0.25, 0.1027], ["O", "8d", 0.0407, 0.621, 0.4273], ["F", "8d", 0.159, 0.5417, 0.9251]], "relaxed_in": "r²SCAN", "starting_structure": "a guess, made by putting other elements into another crystal's structure, and relaxing or resizing it with learned potentials"}, "ground_state": {"method": "r²SCAN", "program": "our DFT code", "energy_above_hull_meV_per_atom": 0, "magnetic_order": "none"}, "notes_on_the_results": {"notes": ["Aligned by the mean electrostatic potential, HSE06's valence-band top lies 0.65 eV below r²SCAN's, and its conduction-band bottom 0.42 eV above r²SCAN's, whose gap is 5.74 eV with the supercell's settings. Unless it is said below, a deep level stays put while those edges move, so its depth changes by that edge's shift.", "The formation energies and levels are from single points in our DFT code with r²SCAN, at the same k-point, on the structures that VASP relaxed: the perfect cell's and the defect's at charges of +1, 0 and −1. The elements' energies are our DFT code's too, as the chemical potentials are. The structures, the spins, the orbitals that decide which states count and the relaxation that follows a capture are VASP's. So are r²SCAN's own gap and band edges above, and the energy by which the perfect crystal traps a carrier, which therefore compares only roughly with the energies here.", "At a charge of +1, it has 2 Mg at 2.00 Å, where O had 1 Se at 1.73 Å and 2 Mg at 2.09 Å (of which 1 Se is now 2.64 Å away), and one Se atom has moved 0.8 Å away from the defect's site. At a charge of 0, with one unpaired electron and 57% of the atoms' spin on one Se, it has 2 Mg at 1.95 Å, where O had 1 Se at 1.73 Å and 2 Mg at 2.09 Å (of which 1 Se is now 2.65 Å away), and lies 0.4 Å off the site. At a charge of −1, it has 2 Mg at 1.91 Å, where O had 1 Se at 1.73 Å and 2 Mg at 2.09 Å (of which 1 Se is now 2.94 Å away), and lies 0.5 Å off the site, and one Se atom has moved 0.7 Å away from the defect's site.", "At a charge of +1 the defect can capture an electron from the conduction-band bottom, which frees 4.23 eV. The atoms then move, by 5.1 amu^½ Å in mass-weighted distance, and give 2.53 eV to phonons, so the emission peaks at 1.70 eV. Of that relaxation, 0.32 eV is the correction for the cell's size, mostly for the ions' polarisation beyond it. The motion and its forces are only those within the cell. By the forces that set off that motion, the phonons' mean energy is 45 meV, and so the Huang–Rhys factor is 56. That makes the band 0.79 eV wide at half its height in the cold, and 0.95 eV at 300 K. The two states' parabolas cross 0.29 eV up, which is the classical barrier to capture without light. Any error in HSE06's gap passes into these energies. Stiff modes rule the phonons' mean energy, so the Huang–Rhys factor is a lower bound. The electron is taken from its band's edge, though by this method it first traps itself in this crystal, by 1.47 eV, which would lower the zero-phonon line by as much. In our tests in GaN, this method's emission peaks were 0.15 to 0.9 eV too low.", "F₂ and O₂ are taken as no richer than at 1000 K and 1 bar, and all else is at 0 K. With the Fermi level less than 1.35 eV above the valence-band top, or less than 1.28 eV below the conduction-band bottom, its energy is below zero, so it would form until it had pushed the Fermi level back.", "Only the nearest neighbours are listed, so longer bonds may be left out. HSE06 often makes so wide a gap too narrow, by a few tenths of an eV or, in the widest, by over 2 eV, so levels may lie further from one edge or both than is given, and one just inside the true gap may be missed. The edges' error also passes into the formation energies of charged states, and of those with a shallow or localised carrier."]}, "run_times": {"this_property": ["Our DFT code, r²SCAN single point (32 atoms, 36 k-points): 8 s on 4 vCPUs (AMD EPYC).", "Our DFT code, HSE06 single point with band energies (32 atoms, 18 k-points, bands at 4 k-points): 2.4 min on 16 vCPUs (Intel Xeon).", "Our DFT code, r²SCAN single point with band energies (32 atoms, 64 k-points, bands at 4 k-points): 14 s on 16 vCPUs (Intel Xeon).", "Our DFT code, r²SCAN DFPT Γ-point phonons, permittivity and Born charges with their ground state (32 atoms, 36 k-points, further k-points of its own for the field's response): 78 s on 16 vCPUs (AMD EPYC).", "pydefect, finite-size charge corrections, 12 runs: 2 to 5 s each on 4 vCPUs, summing to 35 s.", "Our DFT code, r²SCAN single point, 4 runs (128 atoms, 1 k-point): from 42 s (charged cell) to 5.9 min (spin-polarised) on 4 vCPUs (Intel Xeon), summing to 12 min.", "Its runs, timed or not, include those on the perfect crystal, and any on an element, but not those behind its hull of competing phases."]}}